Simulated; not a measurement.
{"formula": "SrGeF6", "space_group": "R-3", "property": "surface energy and band edges", "of": {"face": "(0 1 -1 2)", "termination": "F, with 2 F at 1.02 Å beneath it as cut"}, "method": {"name": "r²SCAN on a slab, with HSE06 for the band edges that are marked so", "program": "dft", "known_error": "In our tests on ten faces, ionisation energies were on average 0.4 eV off in HSE06 and 0.8 in r²SCAN, and up to 1.1 and 1.7 too low (MgO), and seven faces' affinities 0.3 and 0.4 eV off on average, and up to 0.9 and 1.2; the surface energy is untested."}, "notes": ["The band edges are the crystal's own, and leave out the face's states in the gap.", "The cut breaks 6.5 Sr–F (2.44 Å) bonds per nm², for the two new faces together.", "The slab is bare and stoichiometric. A learned potential (PET-OMat) chose its cut and starting positions, from which r²SCAN relaxed it, with its middle held. A reconstruction may have been missed.", "The remaining notes are on the crystal's structure and ground state.", "The gap of a halide in r²SCAN is typically 25 to 35% too narrow, by our tests."], "caution": "Some of these results are doubtful; see the notes after them.", "values": {"surface_energy_J_per_m2": 0.33, "ionisation_energy_eV": 9.83, "electron_affinity_eV": 2.53, "ionisation_energy_hse06_eV": 11.0, "electron_affinity_hse06_eV": 2.22, "gap_at_face_eV": 7.0, "filled_surface_states_above_valence_top_eV": 0.3, "tensile_surface_stress_averaged_over_directions_N_per_m": 0.2, "outer_atoms_move_out_from_slab_middle_A": {"F": -0.21}}, "structure": {"cell": {"a": 5.307, "c": 14.743}, "sites": [["Sr", "3a", 0, 0, 0], ["Ge", "3b", 0, 0, 0.5], ["F", "18f", -0.0139, 0.2689, 0.571]], "relaxed_in": "r²SCAN", "starting_structure": "a calculated one, made by putting other elements into a structure from the Materials Project or the Crystallography Open Database and relaxing it with the learned potential PET-OMat", "slab": {"atoms": 40, "thickness_A": 19.5, "surface_cell": {"a": 5.31, "b": 5.79, "gamma": 90.0}}}, "ground_state": {"method": "r²SCAN", "program": "dft", "energy_above_hull_meV_per_atom": 23, "magnetic_order": "none"}, "notes_on_the_results": {"notes": ["The gap is wider than any in our tests, so the band edges may be off by more than in those.", "The remaining notes are on the crystal's structure and ground state.", "The crystal lies 23 meV per atom above another structure of this formula, one built by analogy with a form of BaGeF₆, in space group R-3m."]}, "run_times": {"this_property": ["The learned potential PET-OMat, first guess at the structure, which DFT may not use (8 atoms): 8 s on 4 vCPUs (Intel Xeon).", "The learned potential PET-OMat, screening and relaxations of candidate slabs, 3 runs (at most 128 atoms): from 1.7 min (1 face) to 14 min (15 faces) on 16 vCPUs, summing to 18 min.", "r²SCAN relaxation in a fixed cell, 4 runs (cell with vacuum): from 24 s (24 atoms, 12 k-points, 7 steps) to 38 s (48 atoms, 8 k-points, 7 steps) on 16 vCPUs, summing to 2.0 min.", "r²SCAN single point, 4 runs (cell with vacuum): from 10 s (24 atoms, 16 k-points) to 17 s (40 atoms, 16 k-points) on 16 vCPUs, summing to 53 s.", "r²SCAN single point, 4 runs: from 11 s (8 atoms, 112 k-points) to 23 s (24 atoms, 9 k-points, cell with vacuum) on 4 vCPUs (Intel Xeon), summing to 68 s.", "r²SCAN single point with band energies (40 atoms, 16 k-points, bands at 38 k-points, cell with vacuum): 48 s on 16 vCPUs (Intel Xeon).", "r²SCAN single point with band energies, 2 runs (8 atoms, bands at 1 k-point): 6 s (50 k-points) and 6 s (4×4×4 k-mesh) on 4 vCPUs (Intel Xeon).", "HSE06 single point with band energies (8 atoms, 50 k-points, bands at 1 k-point): 4 s on 16 vCPUs (AMD EPYC).", "HSE06 single point (24 atoms, 9 k-points, cell with vacuum): 18 s on 16 vCPUs (AMD EPYC).", "Together these used 5.9 vCPU-hours.", "These runs were for 3 cuts of its faces together."]}}